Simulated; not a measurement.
{"formula": "Ca3Co2Te2O12", "space_group": "P1", "property": "magnetic ground state among collinear orders", "method": {"name": "r²SCAN+U (U = 2.3 eV on Co)", "program": "dft", "known_error": "On oxides and halides with a U in our tests, it told rightly whether a magnet has a net moment or is an antiferromagnet in 158 of 184, missed measured ordered moments by 0.3 μB on average, and gave an order to 10 of 11 that really have none. Its competing phases and elements may have used any of our builds. Put on one zero, their energies agreed within 0.13 meV per atom in nine of ten, but about one magnetic run in fifty ended in another state."}, "notes": ["The moments are spins alone, and a site's is that within a sphere whose radius is about 0.4 of its atom's shortest bond.", "A label such as Co1 counts that element's sites, in the structure's order.", "The values with spin–orbit coupling rest on a further run, with no atom moved and the spins started along c. All the others leave it out.", "In our tests on oxides, the gap in r²SCAN with a U missed measured ones by 0.5 eV on average, and was about as often too wide as too narrow."], "caution": "Some of these results are doubtful; see the notes after them.", "values": {"magnetic_order": "antiferromagnetic", "kind_of_order_is_decided_in_this_method": false, "net_moment_μB_per_formula_unit": 0.0, "site_moments_μB": {"Co1": [2.97, -2.97], "Co2": [2.93, -2.93], "O1": [0.08, -0.08], "O2": [0.05, -0.05], "O3": [0.05, -0.05], "O4": [0.1, -0.1], "O5": [0.13, -0.13], "O6": [0.07, -0.07], "O8": [0.16, -0.16], "O9": [0.19, -0.19], "O10": [0.05, -0.05], "O11": [0.05, -0.05], "O12": [0.03, -0.03]}, "with_spin_orbit": {"sizes_of_spin_moments_μB": {"Co": 2.95, "O": {"from": 0.03, "to": 0.19}}}, "without_it_on_the_same_k_points": {"sizes_of_spin_moments_μB": {"Co": 2.95, "O": {"from": 0.03, "to": 0.19}}}, "list_of_orders": [{"order": "the ground state's order (spins opposed in all of the Co1–Co2 pairs at 5.19 Å, half at 5.30 Å and all at 5.50 Å)", "energy_meV_per_magnetic_atom": -34}, {"order": "spins opposed in all of the Co1–Co2 pairs at 5.19 Å, half at 5.30 Å and none at 5.50 Å", "energy_meV_per_magnetic_atom": -28}, {"order": "spins opposed in none of the Co1–Co2 pairs at 5.19 Å, half at 5.30 Å and all at 5.50 Å", "energy_meV_per_magnetic_atom": -26}, {"order": "spins opposed in all of the Co1–Co2 pairs at 5.19 Å, none at 5.30 Å and none at 5.50 Å", "energy_meV_per_magnetic_atom": -25}, {"order": "parallel spins", "energy_meV_per_magnetic_atom": 0}]}, "structure": {"cell": {"a": 5.344, "b": 5.434, "c": 7.742, "alpha": 90.49, "beta": 90.75, "gamma": 92.08}, "sites": [["Ca", "1a", 0, 0, 0], ["Ca", "1a", 0.0143, 0.9097, 0.4969], ["Ca", "1a", 0.4925, 0.4024, 0.4992], ["Co", "1a", 0.511, 0.9481, 0.7592], ["Co", "1a", 1.0006, 0.4518, 0.2353], ["Te", "1a", 0.0101, 0.4568, 0.7534], ["Te", "1a", 0.5072, 0.9412, 0.2426], ["O", "1a", 0.092, 0.432, 0.9894], ["O", "1a", 0.2102, 0.1762, 0.7024], ["O", "1a", 0.2288, 0.1493, 0.2871], ["O", "1a", 0.2912, 0.6621, 0.301], ["O", "1a", 0.2983, 0.6718, 0.6949], ["O", "1a", 0.422, 0.9272, 0.0058], ["O", "1a", 0.5858, 0.9729, 0.4866], ["O", "1a", 0.7213, 0.2338, 0.7829], ["O", "1a", 0.7262, 0.2359, 0.2104], ["O", "1a", 0.8064, 0.7634, 0.2171], ["O", "1a", 0.8291, 0.7509, 0.7801], ["O", "1a", 0.9244, 0.4675, 0.5092]], "relaxed_in": "r²SCAN+U (U = 2.3 eV on Co)", "starting_structure": "a calculated one from the Alexandria database"}, "ground_state": {"method": "r²SCAN+U", "program": "dft", "energy_above_hull_meV_per_atom": 97}, "notes_on_the_results": {"notes": ["By their coarse meshes of k-points, the list's energies can be several meV off.", "Spins are opposed in all of the Co1–Co2 pairs at 5.19 Å and in half at 5.31 Å. The spins form alternating (110) layers, 3.7 Å apart.", "This is the lowest state found from 17 collinear starts. The list's distances and energies, per Co, are from rougher runs with fewer k-points, on the structure relaxed from parallel spins. With the two compared states relaxed and with the full k-points, this state lies 35 meV per Co below parallel spins. The list leaves out further states, from −22 up.", "The electrons with a U may settle in several states, and this is the lowest that a search found in this cell."]}}